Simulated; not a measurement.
{"formula": "BaWTeO5F2", "space_group": "P2_1/c", "property": "lattice thermal conductivity", "of": {"temperature_K": 600}, "method": {"name": "the phonons' Boltzmann equation with three-phonon, four-phonon and isotope scattering, and wave-like tunnelling between branches, on forces from r²SCAN", "program": "The DFT code, phono3py 4.13 and FourPhonon 1.3, with our own scripts for the force constants", "known_error": "In our tests near 300 K, some in PBEsol, crystals that were too anharmonic for this method or had imaginary modes came out at 0.3 to 4 times the measured value."}, "notes": ["Wavevectors q are in the reciprocal axes of the conventional cell.", "The values leave out spin–orbit coupling.", "The remaining notes are on the crystal's structure and ground state.", "In a wide-gap oxide of Ti, V, Nb, Ta, Mo or W, the gap in r²SCAN is typically 0 to 15% below the measured edge of absorption, by our tests."], "caution": "Some of these results are doubtful; see the notes after them.", "values": {"conductivity_W_per_m_K": null}, "structure": {"cell": {"a": 5.488, "b": 9.968, "c": 12.33, "beta": 115.14}, "sites": [["Ba", "4e", 0.0793, 0.044, 0.3378], ["W", "4e", 0.3875, 0.2349, 0.641], ["Te", "4e", 0.4287, 0.6114, 0.5714], ["O", "4e", 0.2657, 0.736, 0.7684], ["O", "4e", 0.2885, 0.0984, 0.15], ["O", "4e", 0.2925, 0.1617, 0.7588], ["O", "4e", 0.2897, 0.5147, 0.408], ["O", "4e", 0.4083, 0.2495, 0.9852], ["F", "4e", 0.0002, 0.6715, 0.9718], ["F", "4e", 0.4163, 0.0309, 0.5999]], "relaxed_in": "r²SCAN", "starting_structure": "a measured one from the Crystallography Open Database"}, "ground_state": {"method": "r²SCAN", "program": "dft", "energy_above_hull_meV_per_atom": 0, "magnetic_order": "none"}, "notes_on_the_results": {"notes": ["The conductivity isn't settled, since at 600 K the calculated widths of its phonons are on average 9.1% of their frequencies, and we trust this perturbation theory only up to 8%. The fitted force constants give no imaginary phonon.", "The solution itself came to 0.88 W/(m K), as a mean over directions. That and the figures below may be far off, and count as no values. In our tests, crystals that were too anharmonic mostly came out at 0.4 to 0.9 times their measured conductivities, but CuI at 4 times. The force constants were fitted to the forces in 70 randomly displaced supercells, with Born charges found by perturbation theory with r²SCAN.", "By direction, the solution came to 0.59 W/(m K) along a, 0.85 along b and 1.20 along c, and its principal values are 0.55, 0.85 and 1.22. The lowest lies 11° from the normal to b and c.", "The heat capacity is 2.52 MJ/(m³ K). In displacements as large as classical thermal motion's, the cubic forces are 21% of the harmonic ones. The strongest bonds set that figure, which says little of a loosely held atom. Over all the modes, most of which carry little heat, the phonons' widths are on average 9.1% of their frequencies. Four-phonon collisions make 22% of the scattering of those that carry the heat.", "Half of the heat is carried by phonons below 39 cm⁻¹, and nine tenths below 500, in a spectrum that reaches 935 and whose widest gap runs from 865 to 921. Half is carried by free paths of over 2.2 nm, in modes that hold 1.1% of the heat capacity. Half is carried by phonons that are faster than 1.7 km/s, and half by those that live longer than 1.5 ps. These medians follow whichever modes still carry the heat, so more scattering can raise them. Those figures are of the mean over directions. In the worst one, half of the heat is carried by modes that hold 0.27% of the heat capacity, and the carriers' velocities have a median component that way of 1.2 km/s, and their lifetimes a median of 2.4 ps. In the best, those are 1.1%, 1.3 km/s and 1.0 ps.", "By frequency, in steps of 100 cm⁻¹ from zero, the shares of the heat are 71, 5, 5, 5, 4, 1 and 5%, with 4% above 700. By branch, counted from the lowest at each wavevector, the first 6 carry 18, 19, 14, 6, 2 and 2%, and the other 114 together 39%.", "These are the 8 modes with the largest shares of the heat on this mesh of 105 wavevectors, each with its number of equivalent wavevectors, its frequency, speed and lifetime, and their joint share: branch 2 at q = (0, 1/5, 0), ×2, 17 cm⁻¹, 2.4 km/s, 12 ps, 3.8%; branch 3 at q = (1/7, 0, −1/3), ×2, 37 cm⁻¹, 3.4 km/s, 2.8 ps, 2.8%; branch 1 at q = (1/7, 0, 0), ×2, 16 cm⁻¹, 1.9 km/s, 9.0 ps, 2.8%; branch 3 at q = (1/7, 0, 0), ×2, 28 cm⁻¹, 2.6 km/s, 4.5 ps, 2.5%; branch 3 at q = (0, 1/5, 0), ×2, 17 cm⁻¹, 2.5 km/s, 7.0 ps, 2.4%; branch 2 at q = (1/7, 1/5, −1/3), ×4, 26 cm⁻¹, 2.1 km/s, 3.6 ps, 2.3%; branch 2 at q = (1/7, 0, 0), ×2, 19 cm⁻¹, 2.0 km/s, 6.6 ps, 2.3%; branch 1 at q = (1/7, 1/5, 0), ×4, 15 cm⁻¹, 1.6 km/s, 6.4 ps, 2.3%. The modes nearest Γ also stand for the longer waves that the mesh misses, so their shares, and those of the lowest frequencies, depend on the mesh. The four-phonon rates are sampled at random, so the lifetime and share of a mode that is scattered mostly that way can be far off.", "It would be 11% higher without four-phonon scattering, the same with one isotope of each element, and the same by relaxation times, which treat every collision as resisting the flow. Tunnelling between modes gives 65% of it, or 0.57 W/(m K), which is left out of the shares of the heat above. Our own correction for the longest sound waves, which phono3py's mesh samples poorly, gives 5% of the conductivity. In grains of 100 nm, whose walls scatter every phonon, it is 0.86 W/(m K), or 98% as much. That includes 0.57 W/(m K) of tunnelling, which was calculated again with the walls' scattering added to the modes' widths. Of the heat in those grains, tunnelling aside, half is carried below 43 cm⁻¹ and nine tenths below 538, and the lowest three branches carry 48%. With tunnelling, the conductivity within such a grain is 0.58 W/(m K) along a, 0.83 along b and 1.17 along c. Tunnelling isn't calculated again for the mean values without four-phonon scattering and with one isotope of each element, but is held at 0.57 W/(m K).", "By the fitted force constants, the lowest optical mode at Γ is 44 cm⁻¹, moving the atoms mostly along a, with 40% of its kinetic energy on W, 29% on Ba and 19% on O; and the lowest mode of the waves that double the cell, at q = (0, 0, 1/2), is 23 cm⁻¹, moving the atoms mostly along a, with 33% of its kinetic energy on W, 26% on Ba, 20% on Te and 16% on O. Under 40 cm⁻¹ the fit can be off by tens of cm⁻¹, and can hide a weak instability. A mode can be low because its atoms are heavy, so these shares needn't show which atom is held most loosely.", "At 600 K its phonons are strongly damped. Heat then also shifts their frequencies, which is left out, and can change the value by a third or more.", "A separate calculation of its harmonic spectrum, by frozen waves, found no imaginary mode at its own wavevectors."]}, "run_times": {"this_property": ["Drawing of randomly displaced supercells: 6 s on 4 vCPUs (AMD EPYC).", "r²SCAN single point, 74 runs: from 13 s (120 atoms, 4 k-points) to 65 s (200 atoms, 4 k-points) on 16 vCPUs (AMD EPYC), summing to 38 min.", "r²SCAN DFPT permittivity and Born charges with their ground state (40 atoms, 16 k-points, further k-points of its own for the field's response): 40 s on 16 vCPUs (AMD EPYC).", "phono3py and FourPhonon, phonon Boltzmann transport with three-phonon scattering and randomly sampled four-phonon processes, after a fit of force constants to given forces (40 atoms, 105 three-phonon q-points): 15 min on 16 vCPUs (AMD EPYC).", "Together these used 14 vCPU-hours."]}}